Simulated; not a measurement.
{"formula": "Fe2PdPt", "space_group": "Cmmm", "property": "orbital make-up of the electronic states", "method": {"name": "r²SCAN, with Löwdin's projections of the states", "program": "our DFT code", "known_error": "In our tests on 61 crystals, our DFT code and VASP agreed within 0.05 eV on a centre and 1 point on a share nine times in ten, but another choice of orbitals often changes a share by 10 to 60% of itself, and typically moves a centre by 0.1 eV, or by 0.3 for an early metal's d and 0.7 for a metal's p."}, "notes": ["Our DFT code projects the states on free atoms' orbitals, made orthogonal by Löwdin's method, and our own script averages over energy, so counts and shares are approximate.", "A shell's centre is the mean energy of the middle 80% of its filled states, over all its element's atoms, and its marks are the means around their 10% and 90% points. Its count includes its share of the bonds, so a formally empty shell has one too.", "Energies are from the Fermi level, and states are counted down to −12 eV. A shell may have gaps between its marks, so its centre is a mean and needn't be a level. Weight in a distant band can pull a mark far out, and the centre too.", "Densities of states are of both spins, and are converged to about 5%, except beside narrow peaks and in dips. Those at the Fermi level are averaged over about 0.1 eV, so beside a steep edge they take in its tail.", "The rest of the states lies in shells that aren't named, such as most elements' outer s, or in no orbital, as between the atoms. Most metals' empty p shells aren't projected on, so their neighbours' counts and shares take in part of that weight.", "These states are calculated without spin–orbit coupling, which would split Pt 5d.", "The remaining notes are on the crystal's structure and ground state.", "r²SCAN can give a metal moments that are too large, or that the real one lacks, and can choose the wrong order."], "values": {"filled_shells": {"Fe 3d": {"electrons_per_atom": 6.5, "centre_eV": -3.26, "lower_mark_eV": -5.4, "upper_mark_eV": -0.7}, "Pd 4d": {"electrons_per_atom": 9.3, "centre_eV": -3.49, "lower_mark_eV": -5.6, "upper_mark_eV": -1.6}, "Pt 5d": {"electrons_per_atom": 9.0, "centre_eV": -3.83, "lower_mark_eV": -5.9, "upper_mark_eV": -1.5}}, "states_at_the_fermi_level_per_eV_per_atom": 0.59, "mean_states_per_eV_per_atom_in_ranges_from_the_fermi_level": {"−1.5 to 0 eV": 0.84, "−0.3 to 0 eV": 0.66, "0 to 0.3 eV": 0.55, "0 to 1.5 eV": 0.83}, "shares_at_the_fermi_level_percent": {"Fe 3d": 66, "Pt 5d": 8, "Pd 4d": 7, "the rest": 19}, "states_at_the_fermi_level_per_eV_per_atom_of_its_element": {"Fe 3d": 0.78, "Pd 4d": 0.16, "Pt 5d": 0.18}}, "structure": {"cell": {"a": 5.457, "b": 7.42, "c": 2.727}, "sites": [["Fe", "4e", 0.25, 0.25, 0], ["Pd", "2c", 0.5, 0, 0.5], ["Pt", "2d", 0, 0, 0.5]], "relaxed_in": "r²SCAN", "starting_structure": "a calculated one from the Alexandria database"}, "ground_state": {"method": "r²SCAN", "program": "our DFT code", "energy_above_hull_meV_per_atom": 0, "magnetic_order": "ferromagnetic"}, "notes_on_the_results": {"notes": ["Within 1.5 eV of the Fermi level the density of states, per eV and atom and averaged over about 0.1 eV, is highest (1.32) at +1.40 eV. Within 1.5 eV of the Fermi level it is lowest (0.48) at +0.35 eV."]}, "run_times": {"this_property": ["Our DFT code, r²SCAN single point with density of states (4 atoms, 832 k-points, 5,400-point k-mesh for the density of states, spin-polarised): 26 s on 16 vCPUs (AMD EPYC)."]}}